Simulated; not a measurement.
{"formula": "SeOF", "space_group": "P1", "property": "effective masses", "method": {"name": "r²SCAN+rVV10 without spin–orbit coupling or phonons, as the bare bands' conductivity masses, averaged over each edge's carriers at 300 K", "program": "The DFT code and BoltzTraP2 26.3.1", "known_error": "In our tests against HSE06 with spin–orbit coupling, r²SCAN's mean masses were 8% off for the electrons of 12 semiconductors and 13% off for the holes of nine, which were mostly too light."}, "notes": ["A carrier's mass is the harmonic mean over directions.", "The distance to the next band is the least at one k-point, among the states within 0.1 eV of the edge.", "Coordinates of k are in the reciprocal axes of the conventional cell.", "The remaining notes are on the crystal's structure and ground state.", "The gap in r²SCAN+rVV10 is typically 20 to 30% too narrow, by our tests."], "caution": "The crystal's structure or ground state is in some doubt; see the notes after the results.", "structure": {"cell": {"a": 4.259, "b": 4.373, "c": 5.286, "alpha": 80.05, "beta": 81.7, "gamma": 80.07}, "sites": [["Se", "1a", 0, 0, 0], ["Se", "1a", 0.342, 0.3206, 0.6461], ["O", "1a", 0.3016, 0.6454, 0.7771], ["O", "1a", 0.7163, 0.1405, 0.6909], ["F", "1a", 0.3125, 0.9341, 0.2132], ["F", "1a", 0.8281, 0.344, 0.1353]], "relaxed_in": "r²SCAN+rVV10", "starting_structure": "a calculated one from the Alexandria database"}, "values": {"electron_mass_mₑ": 1.6, "electron_masses_by_direction_mₑ": {"at 13° from [110]": 0.84, "at 11° from [1−10]": 1.6, "at 6° from the normal to the ab plane": 7.6}, "electron_mass_within_layers_mₑ": 1.1, "electron_density_of_states_mass_mₑ": 2.1, "effective_density_of_conduction_states_at_300_K_per_cm3": 7.4e+19, "conduction_bottom_at": "zone-boundary point k = (0, 0, 0.5)", "distance_to_the_next_conduction_band_eV": 1.8, "hole_mass_mₑ": 1.9, "hole_masses_by_direction_mₑ": {"along b": 0.93, "at 6° from the normal to the bc plane": 2.1, "normal to the ab plane": 24}, "hole_mass_within_layers_mₑ": 1.3, "hole_density_of_states_mass_mₑ": 3.3, "effective_density_of_valence_states_at_300_K_per_cm3": 1.5e+20, "valence_top_at": "zone-boundary point k = (0.5, 0.5, 0)", "distance_to_the_next_valence_band_eV": 1.09}, "ground_state": {"method": "r²SCAN+rVV10", "program": "dft", "energy_above_hull_meV_per_atom": 144, "magnetic_order": "none"}, "notes_on_the_results": {"notes": ["The remaining notes are on the crystal's structure and ground state.", "The crystal's relaxation moved far from the starting structure."]}, "run_times": {"this_property": ["r²SCAN+rVV10 single point with band energies, 5 runs (6 atoms, 96 k-points): from 4 s (bands at 224 k-points) to 10 s (bands at 320 k-points) on 16 vCPUs, summing to 32 s.", "BoltzTraP2, band interpolation and Boltzmann transport (6 atoms, 2 bands, 794 irreducible k-points): 19 s on 4 vCPUs (Intel Xeon).", "Together these used 9.8 vCPU-minutes."]}}